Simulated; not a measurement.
{"formula": "MnInZrF7", "space_group": "Cmcm", "property": "effective masses", "method": {"name": "r²SCAN+U without spin–orbit coupling or phonons, as the bare bands' conductivity masses, averaged over each edge's carriers at 300 K", "program": "The DFT code and BoltzTraP2 26.3.1"}, "notes": ["A carrier's mass is the harmonic mean over directions.", "The distance to the next band is the least at one k-point, among the states within 0.1 eV of the edge.", "The masses are averaged over magnetic domains.", "Spin–orbit coupling on its heavy atoms can change the masses markedly.", "The moments are held in their order, which a real crystal may have lost at 300 K. Another order, even of nearly the same energy, can halve or double a heavy mass.", "These masses can depend strongly on the U, and with the same U two codes differed by a quarter in one of our tests. Real carriers in such a crystal may hop as small polarons, which are left out.", "The remaining notes are on the crystal's structure and ground state.", "In our tests on five chlorides and bromides, the gap in r²SCAN with a U was up to 1.5 eV too narrow. We have tested no fluoride, whose gap may be several eV too narrow.", "r²SCAN+U can choose the wrong magnetic order, or give one to a crystal that really has none."], "caution": "Some of these results are doubtful; see the notes after them.", "values": {"electron_mass_mₑ": 1.2, "electron_masses_by_direction_mₑ": {"along a": 0.85, "along c": 1.3, "along b": 2.0}, "electron_density_of_states_mass_mₑ": 1.9, "effective_density_of_conduction_states_at_300_K_per_cm3": 6.5e+19, "distance_to_the_next_conduction_band_of_its_spin_eV": 0.19, "hole_mass_mₑ": 10, "hole_masses_by_direction_mₑ": {"along c": 7.2, "along b": 12, "along a": 16}, "hole_density_of_states_mass_mₑ": 7.5, "effective_density_of_valence_states_at_300_K_per_cm3": 5.1e+20, "distance_to_the_next_valence_band_of_its_spin_eV": 0.0}, "structure": {"cell": {"a": 6.68, "b": 10.944, "c": 8.29}, "sites": [["Mn", "4c", 0, 0.3082, 0.25], ["In", "4a", 0, 0, 0], ["Zr", "4c", 0, 0.6904, 0.25], ["F", "4c", 0, 0.5042, 0.25], ["F", "8f", 0, 0.3003, 0.506], ["F", "8g", 0.1825, 0.848, 0.25], ["F", "8g", 0.1975, 0.141, 0.25]], "relaxed_in": "r²SCAN+U (U = 1.7 eV on Mn)", "starting_structure": "a calculated one from the Open Quantum Materials Database"}, "ground_state": {"method": "r²SCAN+U", "program": "dft", "energy_above_hull_meV_per_atom": 12, "magnetic_order": "antiferromagnetic", "kind_of_order_is_decided_in_this_method": false}, "notes_on_the_results": {"notes": ["The magnetic cell is twice as large as the crystal's primitive cell. That folds the bands, so the next band can be the same one, brought from another wavevector.", "The remaining notes are on the crystal's structure and ground state.", "The magnetic order is undecided, since the lowest states are too close to rank with confidence."], "on_the_method": {"known_error": "We have no test on magnets or on bands as narrow as its holes', whose masses depend strongly on the functional and the U, and whose real carriers often hop as small polarons."}}, "run_times": {"this_property": ["r²SCAN+U single point with band energies, 8 runs (40 atoms, 72 k-points, spin-polarised): from 51 s (bands at 46 k-points) to 4.0 min (bands at 267 k-points) on 16 vCPUs (AMD EPYC), summing to 20 min.", "BoltzTraP2, band interpolation and Boltzmann transport (40 atoms, 34 bands, 568 irreducible k-points): 13 s on 4 vCPUs (AMD EPYC).", "Together these used 5.5 vCPU-hours."]}}